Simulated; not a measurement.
{"formula": "Zn2OS", "space_group": "I-42d", "property": "Seebeck coefficient against doping and temperature", "of": {"carriers": "electrons"}, "method": {"name": "Boltzmann equation at a constant relaxation time, on HSE06's bands with spin–orbit coupling, as our own script fitted them to its levels and r²SCAN's", "program": "The DFT code and BoltzTraP2 26.3.1", "known_error": "In our only tests with gaps over 1 eV in r²SCAN, on three oxides and TiCoSb, whose gaps reach 2.2 eV, it fell short of all 14 measured coefficients, typically by a third."}, "notes": ["BoltzTraP2 interpolated the bands from 127 k-points that symmetry leaves distinct, and misses further points near the edges by about 1 meV.", "Each mass is that of one parabolic band with as many electrons and the same conductivity or Seebeck coefficient.", "The values without an axis are for grains of all orientations side by side.", "While one sign of carrier conducts, the coefficient depends on how the relaxation time changes with energy, and not on its length. The second set of values has scattering in proportion to the density of states, which in doped crystals missed measurements by more, nearly always falling short, and sometimes had the wrong sign.", "The highest power factor is sought among the dopings of 10¹⁷ to 10²¹ per cm³ that give the coefficient the carriers' own sign, and leave the Fermi level within 0.5 eV of the gap.", "Doping only moves the Fermi level in the static crystal's bands, which is crude at 10²¹ per cm³. Phonon drag and polarons are left out, and whether the crystal can be so doped or so heated isn't calculated.", "The remaining notes are on the crystal's structure and ground state.", "The gap of an oxide of Zn, Cd, In or tetravalent Sn in r²SCAN is often half the real one."], "caution": "Some of these results are doubtful; see the notes after them.", "structure": {"cell": {"a": 4.958, "c": 9.901}, "sites": [["Zn", "8d", 0.1943, 0.25, 0.125], ["O", "4a", 0, 0, 0], ["S", "4b", 0, 0, 0.5]], "relaxed_in": "r²SCAN", "starting_structure": "a calculated one from the Open Quantum Materials Database"}, "values": {"net_doping_per_cm3": [1e+18, 1e+19, 1e+20, 1e+21], "seebeck_coefficient_microvolt_per_K": {"300 K": [-293, -120, -31, null], "600 K": [-383, -195, -62, null], "900 K": [-437, -245, -90, null]}, "seebeck_coefficient_with_scattering_by_density_of_states_microvolt_per_K": {"300 K": [-244, -85, -15, null], "600 K": [-332, -149, -31, null], "900 K": [-383, -193, -50, null]}, "seebeck_coefficient_by_axis_microvolt_per_K": {"a": {"300 K": [-294, -121, -31, null], "600 K": [-383, -195, -62, null], "900 K": [-438, -245, -91, null]}, "c": {"300 K": [-293, -120, -31, null], "600 K": [-382, -194, -61, null], "900 K": [-436, -244, -89, null]}}, "conductivity_over_relaxation_time_1e18_per_ohm_m_s": {"300 K": [0.13, 1.3, 11, null], "600 K": [0.13, 1.2, 11, null], "900 K": [0.12, 1.2, 10, null]}, "conductivity_over_relaxation_time_by_axis_1e18_per_ohm_m_s": {"a": {"300 K": [0.13, 1.3, 11, null], "600 K": [0.13, 1.2, 11, null], "900 K": [0.12, 1.2, 11, null]}, "c": {"300 K": [0.13, 1.3, 11, null], "600 K": [0.13, 1.2, 10, null], "900 K": [0.12, 1.2, 10, null]}}, "fermi_level_above_the_conduction_band_bottom_eV": {"300 K": [-0.02, 0.07, 0.34, null], "600 K": [-0.1, 0.04, 0.33, null], "900 K": [-0.2, 0.0, 0.32, null]}, "conductivity_mass_in_electron_masses": {"300 K": [0.21, 0.22, 0.26, null], "600 K": [0.22, 0.23, 0.26, null], "900 K": [0.23, 0.24, 0.27, null]}, "seebeck_mass_in_electron_masses": {"300 K": [0.21, 0.21, 0.22, null], "600 K": [0.21, 0.21, 0.23, null], "900 K": [0.22, 0.22, 0.23, null]}, "highest_power_factor_over_relaxation_time_1e10_W_per_m_K2_s": {"300 K": 1.9, "600 K": 5.1, "900 K": 9.2}, "doping_at_that_power_factor_per_cm3": {"300 K": 8e+18, "600 K": 2e+19, "900 K": 4e+19}, "seebeck_coefficient_at_that_power_factor_microvolt_per_K": {"300 K": -135, "600 K": -135, "900 K": -136}, "gap_of_these_bands_eV": 2.56}, "ground_state": {"method": "r²SCAN", "program": "dft", "energy_above_hull_meV_per_atom": 65, "magnetic_order": "none"}, "notes_on_the_results": {"notes": ["The bands are r²SCAN's, corrected by a fit to HSE06's own levels at 42 k-points. Near the edges the fit misses a point that is left out of it by about 4 meV, on average.", "The bands have a gap of 2.56 eV, against a gap of 1.72 eV in r²SCAN with spin–orbit coupling.", "Within 0.3 eV of their bottom, the conduction bands have minima at Γ (one valley).", "A null Seebeck coefficient at one doping is where the Fermi level would lie over 0.5 eV beyond the gap, which wasn't calculated."]}, "run_times": {"this_property": ["r²SCAN+SOC single point with band energies, 2 runs (8 atoms, 75 k-points): 9 s (bands at 48 k-points) and 14 s (bands at 83 k-points) on 16 vCPUs (AMD EPYC).", "r²SCAN+SOC single point with band energies, 3 runs (8 atoms, 75 k-points): from 9 s (bands at 5 k-points) to 15 s (bands at 20 k-points) on 4 vCPUs (AMD EPYC), summing to 35 s.", "Gaussian-process model of a hybrid's correction to the bands, 3 runs: 1 to 2 s each on 4 vCPUs (AMD EPYC), summing to 5 s.", "HSE06+SOC single point with band energies, 2 runs (8 atoms, 75 k-points, light settings): 55 s (bands at 12 k-points) and 64 s (bands at 18 k-points) on 16 vCPUs (AMD EPYC).", "BoltzTraP2, band interpolation and Boltzmann transport (8 atoms, 10 bands, 127 irreducible k-points): 7 s on 4 vCPUs (AMD EPYC).", "BoltzTraP2, band interpolation and search for valleys (8 atoms, 10 bands, 127 irreducible k-points): 3 s on 4 vCPUs (AMD EPYC).", "Together these used 41 vCPU-minutes."]}}